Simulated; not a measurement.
{"title": "GeH₄(g) → GeH₃* + H*, at two bonded surface atoms (bare Ge and bare Ge) on otherwise H-covered Si(110)", "sort": "dissociative adsorption", "process": "epitaxy on Si from the vapour, or its doping, pretreatment or contamination", "equation": "GeH₄(g) → GeH₃* + H*", "surface": "H-covered Si(110): unreconstructed. Each dangling bond bears H, except at the reacting site. The site is two bonded surface atoms (Ge and Ge), which are bare. What it costs to uncover a site isn't counted. In the equation, * marks a group on the surface.", "molecules": ["germane"], "series": [{"series": "dissociative adsorption, as the site's atoms change (reaction: GeH₄(g) → GeH₃* + H*; crystal: Si; face: (110); cover of the other sites: H; site: two bonded surface atoms)", "what_changes": "the site's atoms", "here": "at two bonded surface atoms (bare Ge and bare Ge)"}, {"series": "dissociative adsorption, as the face changes (reaction: GeH₄(g) → GeH₃* + H*; crystal: Si; cover of the other sites: H; site's atoms: Ge and Ge)", "what_changes": "the face", "here": "(110), at two bonded surface atoms (bare Ge and bare Ge)"}, {"series": "dissociative adsorption, as the reaction changes (crystal: Si; face: (110); cover of the other sites: H; at two bonded surface atoms (bare Ge and bare Ge))", "what_changes": "the reaction", "here": "GeH₄(g) → GeH₃* + H*"}], "method": {"slab": "The slab has 5 atomic layers, and was built at the bulk's r²SCAN+rVV10 lattice constants. Its lowest layer is held, as is the underside's ending of H. The top's reconstruction and cover were chosen, and weren't tested against others. For this record DFT relaxed all but the 24 held atoms of the slab's 82 (Ge₂Si₅₈H₂₂), in a periodic cell of 11.53 by 10.87 Å at 90° (1.25 nm²) that is 25 Å high.", "dft": "Plane-wave PAW DFT in our DFT code, with a cutoff of 510 eV (around which the plane waves fade out), a 2×2 mesh of k-points shifted from Γ by 0.5 and 0.5 of a step, Gaussian smearing of 0.02 eV and a dipole correction. Each gas is one molecule in a box, at the same cutoff. Structures were converged on r²SCAN+rVV10's own forces, to 0.03 eV/Å unless a doubt says otherwise, by our optimiser, in which a learned potential only chooses the next point. Each energy is then a single point with a search for lower electronic states, magnetic ones included. The values in HSE06-D3(BJ), rev-vdW-DF2 and RPBE are such single points on r²SCAN+rVV10's structures, and not those methods' own minima or saddles. RPBE has no dispersion term, so can put a state that dispersion binds, as it does a large adsorbed molecule, far too high.", "search": "Paths were searched with the potential PET-MAD (PET-MAD-S 1.6, learned from r²SCAN without spin), with D3(BJ) added. From 2 choices of reacting atoms it relaxed 103 poses with the bonds half made, tried to climb from 12 of them to saddles, and drove the bonds from 10 other starts, and found 11 paths, repeats included. 3 of the lowest paths were then tried in DFT. The record gives one that runs downhill from the gas if there is one, and otherwise the lowest, preferring those without side reactions. Each saddle has a negative curvature in DFT, and was followed down on both sides. A lower path, or another reaction altogether, may exist. Any barrier between the gas and the path's start wasn't searched for in DFT.", "clusters": "A value “on a cluster” is the slab's in HSE06-D3(BJ), plus the named method's less HSE06-D3(BJ)'s on H16Ge3Si4, which is cut from each structure around the reacting atoms, with H on its 10 cut bonds. A gas is its own cluster. Those runs are our DFT code's, all-electron and scalar-relativistic, with the functionals in x2c-TZVPPall with added diffuse functions, and with no counterpoise correction. CCSD(T) is on restricted Hartree–Fock orbitals, with a frozen core and frozen natural orbitals, in x2c-TZVPPall, and MP2 adds the step to x2c-QZVPPall with diffuse functions, without extrapolating. Whatever the cluster leaves out, such as most of a molecule's binding by dispersion, stays the hybrid's. As a test of the cut, the change from r²SCAN+rVV10 to HSE06-D3(BJ) in the barrier differs by 0.02 eV between cluster and slab, or 3% of that value.", "zero_point_terms": "They are harmonic, from the vibrations of 13 atoms at and around the reacting bonds, with all the others held. Each is for r²SCAN+rVV10's own states, and needn't suit a method whose value is between others.", "warnings": "The optimiser's points go through the program's interface for dynamics, which can warn of a trajectory's energy whenever the search jumps to an unrelated structure. A real change of electronic state at a given structure shows against its single point, and is then listed as a doubt."}, "known_errors": ["This sort of step missed our check against measurements. Against 3 measured activation energies of hydrides' and HCl's sticking on Si(001) and Ge(001), with zero-point terms added and the lowest of our mechanisms for each, r²SCAN+rVV10 was off by 0.33 eV on average (98% of their mean size), and too low in each. On the same structures the error was 0.26 eV (77%) in HSE06-D3(BJ), 0.21 eV (62%) in rev-vdW-DF2, 0.19 eV (57%) in RPBE. An apparent activation energy of sticking is only a rough measure of the saddle's energy from the gas.", "In 94 random steps of this kind, a second search with two to four times the tries found a path more than 0.1 eV lower, or one with no barrier, in 6, where barriers averaged 1.0 eV. Six slower ones hadn't ended, and neither search can find a mechanism that wasn't among its routes.", "On our structures, mostly of non-metals, VASP's single points repeated 133 of r²SCAN+rVV10's barriers to 0.008 eV on average (1% of their mean size), and 159 reaction energies to 0.012 eV (1%). A finer k-mesh moved such values by under 0.01 eV on average (under 1%), and by 0.17 eV at most.", "Energies are electronic ones, extrapolated to no smearing, with no zero-point, thermal or entropy terms and no spin–orbit coupling. They hold for this slab and coverage, and the slab's size wasn't varied for this case."], "reacting_bonds": {"site_and_mechanism": "GeH₃ goes to a surface Ge atom and H to the other", "bonds_to_form": ["Ge83–Ge2", "H84–Ge5"], "bonds_to_break": ["Ge83–H84"]}, "outcome": "One saddle was found on the path.", "values": [{"quantity": "barrier", "definition": "The energy of the saddle less that of the path's start.", "eV": {"r²SCAN+rVV10": 0.76, "CCSD(T) on a cluster": 0.88, "HSE06-D3(BJ)": 0.81, "rev-vdW-DF2": 0.83, "RPBE": 0.8, "ωB97M-V on a cluster": 0.92}, "agreement": "The slab's 3 methods with dispersion span 0.07 eV, or 9% of r²SCAN+rVV10's value.", "zero_point_term_to_add_eV": {"r²SCAN+rVV10": -0.03}}, {"quantity": "saddle's energy from the gas", "definition": "The energy of the saddle less that of the reactants apart. It's negative where the saddle lies below the gas's level.", "eV": {"r²SCAN+rVV10": 0.42, "CCSD(T) on a cluster": 0.54, "HSE06-D3(BJ)": 0.35, "rev-vdW-DF2": 0.53, "RPBE": 0.98, "ωB97M-V on a cluster": 0.52}, "agreement": "The slab's 3 methods with dispersion agree on the sign, and span 0.18 eV, or 43% of r²SCAN+rVV10's value. RPBE, without dispersion, has the same sign as r²SCAN+rVV10.", "zero_point_term_to_add_eV": {"r²SCAN+rVV10": -0.01}}, {"quantity": "reverse barrier", "definition": "The energy of the saddle less that of the path's end.", "eV": {"r²SCAN+rVV10": 2.29, "CCSD(T) on a cluster": 2.53, "HSE06-D3(BJ)": 2.34, "rev-vdW-DF2": 2.08, "RPBE": 2.03, "ωB97M-V on a cluster": 2.49}, "agreement": "The slab's 3 methods with dispersion span 0.26 eV, or 11% of r²SCAN+rVV10's value.", "zero_point_term_to_add_eV": {"r²SCAN+rVV10": -0.06}}, {"quantity": "largest rise", "definition": "Each method's own largest rise from one state to a later one, between the reactants and the products, among the states that it calculated. In r²SCAN+rVV10 it's from the path's start to the saddle.", "eV": {"r²SCAN+rVV10": 0.76, "CCSD(T) on a cluster": 0.88, "HSE06-D3(BJ)": 0.81, "rev-vdW-DF2": 0.83, "RPBE": 0.98, "ωB97M-V on a cluster": 0.92}, "agreement": "The slab's 3 methods with dispersion span 0.07 eV, or 9% of r²SCAN+rVV10's value.", "zero_point_term_to_add_eV": {"r²SCAN+rVV10": -0.03}}, {"quantity": "adsorption energy", "definition": "The energy of the path's start less that of the reactants apart. It's negative where the gas binds, before it reacts. Only places near the reacting sites were searched.", "eV": {"r²SCAN+rVV10": -0.34, "CCSD(T) on a cluster": -0.35, "HSE06-D3(BJ)": -0.45, "rev-vdW-DF2": -0.3, "RPBE": 0.17, "ωB97M-V on a cluster": -0.4}, "agreement": "The slab's 3 methods with dispersion agree on the sign, and span 0.15 eV, or 44% of r²SCAN+rVV10's value. RPBE, without dispersion, has the opposite sign to r²SCAN+rVV10.", "zero_point_term_to_add_eV": {"r²SCAN+rVV10": 0.03}}, {"quantity": "reaction energy", "definition": "The energy of the path's end less that of the reactants apart. It's negative where the step releases energy. The product is the minimum in which this path ends, and may not be the lowest.", "eV": {"r²SCAN+rVV10": -1.88, "CCSD(T) on a cluster": -1.99, "HSE06-D3(BJ)": -1.99, "rev-vdW-DF2": -1.55, "RPBE": -1.05, "ωB97M-V on a cluster": -1.97}, "agreement": "The slab's 3 methods with dispersion agree on the sign, and span 0.44 eV, or 23% of r²SCAN+rVV10's value. RPBE, without dispersion, has the same sign as r²SCAN+rVV10.", "zero_point_term_to_add_eV": {"r²SCAN+rVV10": 0.05}}], "rate_constants": {"about": "log₁₀ of rates in s⁻¹ over one saddle at one site, by harmonic transition-state theory. Each takes its method's energies, and r²SCAN+rVV10's quantum vibrations of the atoms that the zero-point terms cover, with those under 50 cm⁻¹ raised to that. The spread is that of the methods with dispersion. It isn't the whole error, since tunnelling, other paths, anharmonic motion and the other atoms' entropy are left out. None is given where a barrier is too low for the theory, or from a molecule that the method binds by under 3kT. They haven't been checked against measurements, and aren't rates of growth or etching.", "tables": [{"of": "From the gas over the saddle. It's for a free site and an ideal gas at 1 Torr, and holds while adsorbed molecules mostly desorb again. None is given where they would mostly fill the site.", "rates": [{"celsius": 400, "log10_per_second": {"r²SCAN+rVV10": -0.5, "CCSD(T) on a cluster": -1.4, "HSE06-D3(BJ)": 0.0, "rev-vdW-DF2": -1.3, "RPBE": -4.7, "ωB97M-V on a cluster": -1.3}, "spread_in_decades": 1.4}, {"celsius": 600, "log10_per_second": {"r²SCAN+rVV10": 0.4, "CCSD(T) on a cluster": -0.3, "HSE06-D3(BJ)": 0.7, "rev-vdW-DF2": -0.3, "RPBE": -2.9, "ωB97M-V on a cluster": -0.2}, "spread_in_decades": 1.0}, {"celsius": 800, "log10_per_second": {"r²SCAN+rVV10": 1.0, "CCSD(T) on a cluster": 0.4, "HSE06-D3(BJ)": 1.3, "rev-vdW-DF2": 0.4, "RPBE": -1.7, "ωB97M-V on a cluster": 0.5}, "spread_in_decades": 0.9}, {"celsius": 1000, "log10_per_second": {"r²SCAN+rVV10": 1.4, "CCSD(T) on a cluster": 0.9, "HSE06-D3(BJ)": 1.6, "rev-vdW-DF2": 1.0, "RPBE": -0.8, "ωB97M-V on a cluster": 1.0}, "spread_in_decades": 0.7}]}, {"of": "From the path's start over the saddle. The molecule can desorb instead, so this doesn't rank gases by how readily they react.", "rates": [{"celsius": 400, "log10_per_second": {"r²SCAN+rVV10": 6.7, "CCSD(T) on a cluster": 5.8, "HSE06-D3(BJ)": 6.3, "rev-vdW-DF2": 6.2, "RPBE": null, "ωB97M-V on a cluster": 5.5}, "spread_in_decades": 1.2}, {"celsius": 600, "log10_per_second": {"r²SCAN+rVV10": 8.0, "CCSD(T) on a cluster": 7.2, "HSE06-D3(BJ)": 7.7, "rev-vdW-DF2": 7.5, "RPBE": null, "ωB97M-V on a cluster": 7.0}, "spread_in_decades": 1.0}, {"celsius": 800, "log10_per_second": {"r²SCAN+rVV10": 8.8, "CCSD(T) on a cluster": 8.2, "HSE06-D3(BJ)": 8.5, "rev-vdW-DF2": null, "RPBE": null, "ωB97M-V on a cluster": 8.0}}, {"celsius": 1000, "log10_per_second": {"r²SCAN+rVV10": null, "CCSD(T) on a cluster": null, "HSE06-D3(BJ)": 9.1, "rev-vdW-DF2": null, "RPBE": null, "ωB97M-V on a cluster": 8.7}}]}, {"of": "Backwards from the path's end over the saddle.", "rates": [{"celsius": 400, "log10_per_second": {"r²SCAN+rVV10": -3.6, "CCSD(T) on a cluster": -5.4, "HSE06-D3(BJ)": -4.0, "rev-vdW-DF2": -2.0, "RPBE": -1.6, "ωB97M-V on a cluster": -5.1}, "spread_in_decades": 3.4}, {"celsius": 600, "log10_per_second": {"r²SCAN+rVV10": 0.3, "CCSD(T) on a cluster": -1.1, "HSE06-D3(BJ)": 0.0, "rev-vdW-DF2": 1.5, "RPBE": 1.8, "ωB97M-V on a cluster": -0.9}, "spread_in_decades": 2.6}, {"celsius": 800, "log10_per_second": {"r²SCAN+rVV10": 2.7, "CCSD(T) on a cluster": 1.6, "HSE06-D3(BJ)": 2.5, "rev-vdW-DF2": 3.7, "RPBE": 4.0, "ωB97M-V on a cluster": 1.8}, "spread_in_decades": 2.1}, {"celsius": 1000, "log10_per_second": {"r²SCAN+rVV10": 4.4, "CCSD(T) on a cluster": 3.4, "HSE06-D3(BJ)": 4.2, "rev-vdW-DF2": 5.2, "RPBE": 5.4, "ωB97M-V on a cluster": 3.6}, "spread_in_decades": 1.8}]}]}, "notes": ["HSE06-D3(BJ)'s values, and those on a cluster that build on them, are less sure, since the program warned of the path's start (dispersion reference change)."], "states": {"about": "All of these are r²SCAN+rVV10's, unless a key names another method. An atom's number is its place in the cell, and a bonded neighbour is any atom within about 1.3 times the sum of the covalent radii, which at a saddle can be a mere contact. Energies count from the surface before the step, with any arriving gas far away. An imaginary wavenumber is from DFT's curvature along a direction that the optimiser's model gave, so its size is a lower limit. Stiff vibrations are the harmonic ones above 1300 cm⁻¹, of the atoms around the reacting bonds alone. Bader's charges are left out where their basins were doubtful, and on a slab with covalent bonds between like atoms, where their signs can mislead. Löwdin's are on another scale, and are too positive by the electrons that their orbitals miss, as their mean shows. A slab's gap and edges are those of the whole thin slab at its k-points, surface states and underside included, so they aren't the material's own. Those points omit Γ, so they can overstate even the slab's gap, and serve only to compare states. Where a molecule has no bound empty level, its LUMO is a state of its box. The dipole is the whole cell's, and is positive where its positive end is on top.", "in_order": [{"state": "the surface before the step", "is": "a minimum", "stiff_vibrations_per_cm": [2131, 2157], "bonded_neighbours_Å": {"Ge2": "Ge5 2.40, Si4 2.44, Si14 2.52", "Ge5": "Si3 2.38, Si17 2.38, Ge2 2.40"}, "loewdin_charges_e": {"Ge2": -0.13, "Ge5": 0.16, "mean of all atoms": 0.04}, "gap_eV": {"r²SCAN+rVV10": 1.15, "HSE06-D3(BJ)": 1.58}, "band_edges_from_the_vacuum_eV": {"r²SCAN+rVV10": {"highest_filled": -5.23, "lowest_empty": -4.08}, "HSE06-D3(BJ)": {"highest_filled": -5.43, "lowest_empty": -3.86}}, "dipole_e_Å": -0.05}, {"state": "the arriving gas", "is": "a molecule of GeH₄", "lengths_Å": {"Ge83–H84": 1.52}, "stiff_vibrations_per_cm": [2165, 2175, 2176, 2176], "bonded_neighbours_Å": {"Ge83": "H84 1.52, H87 1.52, H86 1.52, H85 1.52", "H84": "Ge83 1.52"}, "loewdin_charges_e": {"Ge83": 0.39, "H84": -0.04, "mean of all atoms": 0.04}, "homo_lumo_gap_eV": {"r²SCAN+rVV10": 8.5, "HSE06-D3(BJ)": 8.66}}, {"state": "the path's start", "is": "a minimum", "energy_eV": -0.34, "lengths_Å": {"Ge83–Ge2": 3.97, "H84–Ge5": 2.04, "Ge83–H84": 1.57}, "stiff_vibrations_per_cm": [1868, 2118, 2149, 2157, 2185, 2200], "bonded_neighbours_Å": {"Ge2": "Ge5 2.43, Si4 2.44, Si14 2.48", "Ge5": "Si3 2.39, Si17 2.39, Ge2 2.43", "Ge83": "H85 1.52, H86 1.52, H87 1.52, H84 1.57", "H84": "Ge83 1.57"}, "loewdin_charges_e": {"Ge2": -0.19, "Ge5": 0.16, "Ge83": 0.45, "H84": -0.06, "mean of all atoms": 0.04}, "gap_eV": {"r²SCAN+rVV10": 1.44, "HSE06-D3(BJ)": 1.87}, "dipole_e_Å": 0.21}, {"state": "the saddle", "is": "a saddle", "energy_eV": 0.42, "lengths_Å": {"Ge83–Ge2": 2.95, "H84–Ge5": 1.64, "Ge83–H84": 1.91}, "angles_deg": {"H84–Ge83–Ge2": 77, "Ge83–H84–Ge5": 108}, "imaginary_wavenumber_per_cm": 378, "stiff_vibrations_per_cm": [1661, 2079, 2121, 2121, 2138, 2182], "bonded_neighbours_Å": {"Ge2": "Si4 2.41, Si14 2.42, Ge5 2.46, Ge83 2.95", "Ge5": "H84 1.64, Si3 2.39, Si17 2.39, Ge2 2.46, Ge83 2.88", "Ge83": "H85 1.52, H86 1.52, H87 1.54, H84 1.91, Ge5 2.88, Ge2 2.95", "H84": "Ge5 1.64, Ge83 1.91"}, "loewdin_charges_e": {"Ge2": -0.24, "Ge5": 0.06, "Ge83": 0.52, "H84": -0.03, "mean of all atoms": 0.04}, "gap_eV": {"r²SCAN+rVV10": 1.26, "HSE06-D3(BJ)": 1.66}, "dipole_e_Å": 0.25}, {"state": "the path's end", "is": "a minimum", "energy_eV": -1.88, "lengths_Å": {"Ge83–Ge2": 2.43, "H84–Ge5": 1.54, "Ge83–H84": 3.88}, "stiff_vibrations_per_cm": [2051, 2112, 2126, 2150, 2153, 2157], "bonded_neighbours_Å": {"Ge2": "Si4 2.37, Si14 2.39, Ge5 2.42, Ge83 2.43", "Ge5": "H84 1.54, Si3 2.37, Si17 2.38, Ge2 2.42", "Ge83": "H86 1.52, H87 1.53, H85 1.53, Ge2 2.43", "H84": "Ge5 1.54"}, "loewdin_charges_e": {"Ge2": -0.05, "Ge5": 0.04, "Ge83": 0.27, "H84": -0.02, "mean of all atoms": 0.04}, "gap_eV": {"r²SCAN+rVV10": 2.04, "HSE06-D3(BJ)": 2.47}, "dipole_e_Å": -0.01}]}, "structures": {"about": "Positions in Å of the reacting groups and the atoms that hold them, with the vacuum along +z. The slab is periodic in its plane, so two bonded atoms may be printed a cell apart. The minima and saddles are r²SCAN+rVV10's.", "the path's start": "Ge2 3.72 1.05 15.33; Si3 7.71 1.33 14.84; Si4 1.96 2.67 14.88; Ge5 5.60 2.41 14.59; Si14 3.86 0.05 13.06; Si17 5.74 4.12 12.93; Ge83 5.58 3.74 17.57; H84 5.87 3.82 16.03; H85 4.08 3.59 17.72; H86 6.34 2.53 18.09; H87 6.11 5.04 18.16", "the saddle": "Ge2 3.76 1.11 15.18; Si3 7.73 1.34 14.85; Si4 1.97 2.69 14.88; Ge5 5.68 2.56 14.68; Si14 3.83 -0.01 13.03; Si17 5.77 4.16 12.91; Ge83 5.17 2.27 17.50; H84 5.67 3.43 16.06; H85 3.81 2.87 17.83; H86 5.42 0.83 17.90; H87 6.30 3.10 18.11", "the path's end": "Ge2 3.82 1.34 14.96; Si3 7.72 1.35 14.88; Si4 1.90 2.73 14.88; Ge5 5.79 2.74 14.89; Si14 3.84 -0.03 13.00; Si17 5.77 4.11 12.95; Ge83 3.96 0.38 17.18; H84 5.80 3.63 16.15; H85 3.02 1.19 18.07; H86 3.60 -1.10 17.30; H87 5.39 0.57 17.68"}, "run_times": ["relaxations with the learned potential PET-MAD and D3(BJ) (82 atoms): 38 s on 8 vCPUs (Intel Xeon).", "search for the step's paths with the learned potential PET-MAD and D3(BJ) (87 atoms): 1,557 s on 16 vCPUs (AMD EPYC).", "r²SCAN+rVV10 relaxation in our DFT code, with the learned potential PET-MAD choosing the steps, 2 runs (82 to 87 atoms): 43 to 55 s each on 16 vCPUs (AMD EPYC).", "r²SCAN+rVV10 single point in our DFT code, with a search for lower electronic states, 5 runs (82 to 87 atoms): 68 to 104 s each on 16 vCPUs (AMD EPYC, Intel Xeon).", "r²SCAN+rVV10 relaxation of a molecule in our DFT code, with the learned potential PET-MAD choosing the steps (5 atoms): 18 s on 8 vCPUs (AMD EPYC).", "r²SCAN+rVV10 single point of a molecule in our DFT code, with a search for lower electronic states (5 atoms): 19 s on 8 vCPUs (AMD EPYC).", "r²SCAN+rVV10 search for saddles and their ends in our DFT code, with the learned potential PET-MAD choosing the steps (87 atoms): 688 s on 16 vCPUs (AMD EPYC).", "rev-vdW-DF2 single point of a molecule in our DFT code, with a search for lower electronic states (5 atoms): 11 s on 8 vCPUs (AMD EPYC).", "RPBE single point of a molecule in our DFT code, with a search for lower electronic states (5 atoms): 6 s on 8 vCPUs (AMD EPYC).", "HSE06-D3(BJ) single point of a molecule in our DFT code, with a search for lower electronic states (5 atoms): 16 s on 8 vCPUs (AMD EPYC).", "rev-vdW-DF2 single point in our DFT code, with a search for lower electronic states (82 atoms): 58 s on 16 vCPUs (Intel Xeon).", "RPBE single point in our DFT code, with a search for lower electronic states (82 atoms): 44 s on 16 vCPUs (AMD EPYC).", "HSE06-D3(BJ) single point in our DFT code, with a search for lower electronic states (82 atoms): 13 s on one H200.", "rev-vdW-DF2 single points on 3 structures in our DFT code, with a search for lower electronic states (87 atoms): 165 s on 16 vCPUs (AMD EPYC).", "RPBE single points on 3 structures in our DFT code, with a search for lower electronic states (87 atoms): 132 s on 16 vCPUs (AMD EPYC).", "HSE06-D3(BJ) single points on 3 structures in our DFT code, with a search for lower electronic states (87 atoms): 41 s on one H200.", "r²SCAN+rVV10 force constants by finite differences in our DFT code, 4 runs (82 to 87 atoms): 371 to 740 s each on 16 vCPUs (AMD EPYC).", "r²SCAN+rVV10 force constants by finite differences in our DFT code (5 atoms): 53 s on 8 vCPUs (AMD EPYC).", "single points of a molecule or a capped cluster in HSE06-D3(BJ), ωB97M-V, r²SCAN+rVV10, in a triple-zeta basis, in our DFT code, 5 runs (5 to 23 atoms): 4 to 48 s each on 8 vCPUs (AMD EPYC, Intel Xeon).", "CCSD(T) of a molecule or a capped cluster in a triple-zeta basis, with MP2 in a quadruple-zeta one, in our DFT code (18 atoms): 79 s on 16 vCPUs (AMD EPYC).", "CCSD(T) of a molecule or a capped cluster in a triple-zeta basis, with MP2 in a quadruple-zeta one, in our DFT code (5 atoms): 5 s on 8 vCPUs (AMD EPYC).", "CCSD(T) of a molecule or a capped cluster in a triple-zeta basis, with MP2 in a quadruple-zeta one, in our DFT code, 3 runs (23 atoms): 57 to 107 s each on 32 vCPUs (AMD EPYC)."]}